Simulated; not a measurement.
{"formula": "EuPdAt4O12", "space_group": "C2", "property": "relaxed structure and formation energy", "method": {"name": "r²SCAN", "program": "our DFT code", "known_error": "On oxides and halides in our tests, it missed measured formation enthalpies by 0.07 eV per atom and volumes by 1% on average."}, "notes": ["DFT took every step of the relaxation. No distortion of lower symmetry was looked for, except any that an order of spins or orbitals brings, so the crystal may be unstable against one.", "The values with spin–orbit coupling rest on a further run, with no atom moved and the spins started along c. All the others leave it out. In our tests on six compounds, our DFT code and VASP differed by 0.01 eV per atom on average in the coupling's effect on the formation energy.", "The hull is built from a list of measured and predicted phases of these elements, in the same method. Most of those were relaxed by a learned potential and then loosely by DFT, which in a few left the potential's cell as it was.", "The states at the Fermi level are averaged over about 0.1 eV.", "A label such as At1 counts that element's sites, in the structure's order.", "Nearly all the compounds of At from which the hull is built are copies of like elements' compounds, so a missing competing phase is likelier than usual.", "r²SCAN puts Eu's filled 4f levels too high, which narrows the gap of a compound of divalent Eu or closes it, and its volume can be 5% too small. Spin–orbit coupling, left out unless a result names it, is strong in At. In our r²SCAN tests it raised four astatides' formation energies by 0.2 eV per At atom, lowered KAtF₄'s by as much, and narrowed the astatides' gaps by up to 0.9 eV.", "Astatine has no stable isotope, so this crystal is radioactive.", "Without a U, r²SCAN can turn an insulating oxide or halide with moments into a metal.", "r²SCAN can choose the wrong magnetic order in a metal."], "caution": "Some of these results are doubtful; see the notes after them.", "structure": {"cell": {"a": 13.074, "b": 5.488, "c": 7.838, "beta": 109.21}, "sites": [["Eu", "2a", 0, 0, 0], ["Pd", "2b", 0, 0.8265, 0.5], ["At", "4c", 0.1584, 0.5111, 0.3108], ["At", "4c", 0.1768, 0.5123, 0.8325], ["O", "4c", 0.0126, 0.3706, 0.2079], ["O", "4c", 0.0963, 0.83, 0.3475], ["O", "4c", 0.1213, 0.8372, 0.7325], ["O", "4c", 0.1582, 0.694, 0.0748], ["O", "4c", 0.1769, 0.3846, 0.5841], ["O", "4c", 0.1807, 0.1887, 0.1012]], "relaxed_in": "r²SCAN", "before_relaxation": {"source": "a guess, made by putting other elements into another crystal's structure, with its cell estimated from like compounds, by learned potentials and a fit to DFT's volumes", "space_group": "P1", "cell": {"a": 5.544, "b": 6.997, "c": 7.884, "alpha": 107, "beta": 93.44, "gamma": 112.49}, "sites": [["Eu", "1a", 0, 0, 0], ["Pd", "1a", 0.2088, 0.003, 0.4623], ["At", "1a", 0.2997, 0.6293, 0.1705], ["At", "1a", 0.3107, 0.7141, 0.7011], ["At", "1a", 0.615, 0.3569, 0.8374], ["At", "1a", 0.6878, 0.3033, 0.3186], ["O", "1a", 0.025, 0.3655, 0.0654], ["O", "1a", 0.0724, 0.7527, 0.2314], ["O", "1a", 0.1008, 0.8305, 0.6241], ["O", "1a", 0.1843, 0.733, 0.9031], ["O", "1a", 0.3052, 0.262, 0.6785], ["O", "1a", 0.3305, 0.1749, 0.3018], ["O", "1a", 0.4033, 0.6192, 0.3857], ["O", "1a", 0.4583, 0.2861, 0.0132], ["O", "1a", 0.6141, 0.9574, 0.7873], ["O", "1a", 0.6486, 0.6325, 0.9038], ["O", "1a", 0.7242, 0.0583, 0.2168], ["O", "1a", 0.8091, 0.3565, 0.5512]]}}, "values": {"formation_energy_eV_per_atom": -0.753, "energy_above_hull_meV_per_atom": 53, "band_gap_eV": 0.0, "states_at_fermi_level_per_eV_per_atom": 0.32, "unenhanced_sommerfeld_coefficient_mJ_per_K2_per_mol_of_atoms": 0.76, "density_g_per_cm3": 8.07, "volume_Å3_per_atom": 14.75, "magnetic_order": "ferromagnetic", "kind_of_order_is_decided_in_this_method": false, "net_moment_μB_per_formula_unit": 6.75, "formation_energy_with_spin_orbit_eV_per_atom": -0.656, "band_gap_with_spin_orbit_eV": 0.0, "states_at_fermi_level_with_spin_orbit_per_eV_per_atom": 0.35, "dimensions_of_bonding": 3, "is_polar": true, "nearest_neighbours_Å": {"At–O": 1.97, "Pd–O": 1.98, "Eu–O": 2.46}, "neighbours": {"Eu": "10 O (8 at 2.46 to 2.76 and 2 at 3.15 Å)", "Pd": "4 O (2 at 1.98 and 2 at 2.00 Å) [PdO₄ square, angles 85 to 95°]", "At1 and At2": "5 O (4 at 1.97 to 2.23 and 1 at 2.50 to 2.51 Å)", "O1 and O6": "2 At (1 at 1.97 to 2.01 and 1 at 2.50 to 2.51 Å) and 1 Eu at 2.46 to 2.58 Å", "O2": "1 At at 1.99 Å, 1 Pd at 2.00 Å (At–O–Pd 116°) and 1 Eu at 2.76 Å", "O3": "1 Pd at 1.98 Å, 1 At at 1.99 Å (Pd–O–At 114°) and 1 Eu at 3.15 Å", "O4": "2 At at 2.10 and 2.23 Å (125° apart) and 1 Eu at 2.58 Å", "O5": "2 At at 2.07 and 2.19 Å (141° apart)"}, "lowest_mixture_of_other_formulas": [{"formula": "EuAt3O9", "space_group": "P2_1/c", "share_of_atoms": 0.722, "formation_energy_eV_per_atom": -0.954, "structure_is_by_analogy": true}, {"formula": "At2O5", "space_group": "P2_1/c", "share_of_atoms": 0.156, "formation_energy_eV_per_atom": -0.33, "structure_is_by_analogy": true}, {"formula": "PdO", "space_group": "P4_2/mmc", "share_of_atoms": 0.111, "formation_energy_eV_per_atom": -0.586, "structure_is_from": "the Materials Project"}, {"formula": "At", "share_of_atoms": 0.011}], "energy_above_that_mixture_meV_per_atom": 53}, "notes_on_the_results": {"notes": ["The crystal's relaxation began in space group P1 with 18 atoms in the primitive cell, and ended within 0.03 Å of the higher symmetry of space group C2.", "Through its 10 O, Eu shares edges with 2 Pd and 6 At, and corners with 4 At. Through its 4 O, Pd shares edges with 2 Eu, and corners with 4 At. Through its 5 O, At1 shares edges with 2 Eu, and corners with 1 Pd and 4 At (At–O–At 118 to 141°). Through its 5 O, At2 shares an edge with 1 Eu, and corners with 2 Eu, 1 Pd and 4 At (At–O–At 118 to 141°).", "The formation energy is relative to distorted bcc Eu (antiferromagnetic in r²SCAN), fcc Pd (ferromagnetic in r²SCAN, unlike the real metal; the moments lower that metal by about 10 meV per Pd atom), solid At₂ (a calculated form, as the solid has never been made) and O₂ molecules.", "No other structure of this formula was found to lie lower.", "The magnetic order is undecided, since the lowest states are too close to rank with confidence."]}, "run_times": {"relaxation_and_ground_state": ["Our DFT code, r²SCAN single point, 10 runs (spin-polarised): from 83 s (18 atoms, 80 k-points, light settings) to 8.8 min (36 atoms, 40 k-points, light settings) on 16 vCPUs (Intel Xeon), summing to 29 min.", "Our DFT code, r²SCAN single point (36 atoms, 189 k-points, spin-polarised): 40 min on 32 vCPUs (Intel Xeon).", "Our DFT code, r²SCAN relaxation, 7 runs (spin-polarised): from 13 min (18 atoms, 378 k-points, 2 steps) to 99 min (36 atoms, 84 k-points, 18 steps) on 16 vCPUs (Intel Xeon), summing to 5.8 h.", "Our DFT code, r²SCAN relaxation, 3 runs (36 atoms, spin-polarised): from 67 min (189 k-points, 2 steps) to 3.0 h (84 k-points, 18 steps) on 32 vCPUs (Intel Xeon), summing to 6.9 h.", "Our DFT code, r²SCAN single point with band energies (18 atoms, 378 k-points, bands at 482 k-points, spin-polarised): 6.5 min on 16 vCPUs (AMD EPYC).", "Our DFT code, r²SCAN single point with density of states (18 atoms, 72 k-points, 576-point k-mesh for the density of states, spin-polarised): 99 s on 16 vCPUs (AMD EPYC).", "Our DFT code, r²SCAN+SOC single point with density of states (18 atoms, 72 k-points, 576-point k-mesh for the density of states): 1.8 h on 16 vCPUs (Intel Xeon).", "Together these used 374 vCPU-hours."]}}